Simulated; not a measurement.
{"formula": "Hf3NbC2As2", "space_group": "P3m1", "property": "orbital make-up of the electronic states", "method": {"name": "r²SCAN, with Löwdin's projections of the states", "program": "our DFT code", "known_error": "In our tests on 61 crystals, our DFT code and VASP agreed within 0.05 eV on a centre and 1 point on a share nine times in ten, but another choice of orbitals often changes a share by 10 to 60% of itself, and typically moves a centre by 0.1 eV, or by 0.3 for an early metal's d and 0.7 for a metal's p."}, "notes": ["Our DFT code projects the states on free atoms' orbitals, made orthogonal by Löwdin's method, and our own script averages over energy, so counts and shares are approximate.", "A shell's centre is the mean energy of the middle 80% of its filled states, over all its element's atoms, and its marks are the means around their 10% and 90% points. Its count includes its share of the bonds, so a formally empty shell has one too.", "Energies are from the Fermi level, and states are counted down to −17 eV. A shell may have gaps between its marks, so its centre is a mean and needn't be a level. Weight in a distant band can pull a mark far out, and the centre too.", "Densities of states are of both spins, and are converged to about 5%, except beside narrow peaks and in dips. Those at the Fermi level are averaged over about 0.1 eV, so beside a steep edge they take in its tail.", "The rest of the states lies in shells that aren't named, such as most elements' outer s, or in no orbital, as between the atoms. Most metals' empty p shells aren't projected on, so their neighbours' counts and shares take in part of that weight.", "These states are calculated without spin–orbit coupling, which would split Hf 5d."], "structure": {"cell": {"a": 3.404, "c": 12.272}, "sites": [["Hf", "1a", 0, 0, 0], ["Hf", "1a", 0, 0, 0.3047], ["Hf", "1b", "1/3", "2/3", 0.5065], ["Nb", "1b", "1/3", "2/3", 0.8075], ["C", "1c", "2/3", "1/3", 0.4055], ["C", "1c", "2/3", "1/3", 0.9027], ["As", "1a", 0, 0, 0.6617], ["As", "1b", "1/3", "2/3", 0.1528]], "relaxed_in": "r²SCAN", "starting_structure": "a calculated one from the Open Quantum Materials Database"}, "values": {"filled_shells": {"Hf 5d": {"electrons_per_atom": 2.9, "centre_eV": null, "lower_mark_eV": null, "upper_mark_eV": -0.5}, "Nb 4d": {"electrons_per_atom": 4.1, "centre_eV": -3.06, "lower_mark_eV": null, "upper_mark_eV": -0.4}, "C 2p": {"electrons_per_atom": 3.3, "centre_eV": -3.55, "lower_mark_eV": -5.4, "upper_mark_eV": -2.3}, "As 4s": {"electrons_per_atom": 1.5, "centre_eV": -11.23, "lower_mark_eV": -12.4, "upper_mark_eV": -8.4}, "As 4p": {"electrons_per_atom": 3.7, "centre_eV": -3.21, "lower_mark_eV": -5.5, "upper_mark_eV": -0.8}}, "states_at_the_fermi_level_per_eV_per_atom": 0.43, "mean_states_per_eV_per_atom_in_ranges_from_the_fermi_level": {"−1.5 to 0 eV": 0.4, "−0.3 to 0 eV": 0.51, "0 to 0.3 eV": 0.28, "0 to 1.5 eV": 0.24}, "shares_at_the_fermi_level_percent": {"Hf 5d": 48, "Nb 4d": 30, "As 4p": 13, "C 2p": 5, "As 4s": 1, "the rest": 3}, "states_at_the_fermi_level_per_eV_per_atom_of_its_element": {"Hf 5d": 0.55, "Nb 4d": 1.02, "C 2p": 0.091, "As 4s": 0.015, "As 4p": 0.23}}, "ground_state": {"method": "r²SCAN", "program": "our DFT code", "energy_above_hull_meV_per_atom": 17, "magnetic_order": "none"}, "repeats": [{"of": "the analysis of the shells", "report": ["Where the record gives no value, any figure that this repeat has for it isn't a value either.", "Our own script projected VASP's r²SCAN states of our DFT code's structure on free atoms' orbitals, made orthogonal by Löwdin's method, so counts and shares are approximate.", "Filled states per atom, of the shells that this analysis covers, with their centre, and in brackets their mean energies around the 10% and the 90% mark: Hf 5d, 2.9 electrons at −3.39 eV (−9.59 to −0.49); Nb 4d, 4.1 electrons at −3.06 eV (−8.13 to −0.40); C 2p, 3.3 electrons at −3.54 eV (−5.31 to −2.25); As 4s, 1.5 electrons at −11.23 eV (−12.43 to −8.58); As 4p, 3.7 electrons at −3.21 eV (−5.49 to −0.83).", "Energies are from the Fermi level, and states are counted down to −17 eV. A shell may have gaps between its marks, and a little weight in a distant band can pull either one far out."]}, {"of": "the analysis of the Fermi level", "report": ["Where the record gives no value, any figure that this repeat has for it isn't a value either.", "Our own script projected VASP's r²SCAN states of our DFT code's structure on free atoms' orbitals, made orthogonal by Löwdin's method, so counts and shares are approximate.", "States at the Fermi level, per eV and per atom of each element: Hf 5d 0.543, Nb 4d 1.014, C 2p 0.091, As 4s 0.014 and As 4p 0.227. So the states there are 48% Hf 5d, 30% Nb 4d, 5% C 2p, 1% As 4s, 13% As 4p and 3% in other orbitals.", "All the states, of both spins, per eV and atom: 0.424 at the Fermi level. Below it they average 0.508 over 0.3 eV and 0.401 over 1.5 eV, and above it 0.277 and 0.235.", "Within 1.5 eV of the Fermi level, and averaged over about 0.1 eV, that density is highest (0.62) at −0.35 eV, and stays above half of that from −0.93 to +0.13 eV. It is lowest (0.098) at +0.45 eV."]}], "notes_on_the_results": {"notes": ["Part of Hf 5d lies far down, among the s bands, which pull its lower mark down to −9.6 eV, and can pull its centre too, which comes out at −3.41 eV, so neither is given as a value.", "Part of Nb 4d lies far down, among the s bands, which pull its lower mark down to −8.1 eV, so that isn't given as a value.", "Within 1.5 eV of the Fermi level the density of states, per eV and atom and averaged over about 0.1 eV, is highest (0.63) at −0.35 eV. It stays above half of that from −0.83 to +0.13 eV. Within 1.5 eV of the Fermi level it is lowest (0.098) at +0.45 eV."]}, "run_times": {"this_property": ["Our DFT code, r²SCAN single point with density of states (8 atoms, 432 k-points, 2,904-point k-mesh for the density of states): 35 s on 16 vCPUs (AMD EPYC)."]}}